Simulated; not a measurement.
{"formula": "Rb3YPu2S6", "space_group": "C2/m", "property": "Bader charges", "method": {"name": "r²SCAN+rVV10, with Bader's analysis of the density", "program": "our DFT code", "known_error": "In our tests on over 100 crystals, our DFT code's and VASP's mean charges of an element differed by 0.01 e in the median, and by about 0.3 e at most, in perchlorates, where our DFT code's match a calculation with all the electrons."}, "notes": ["A Bader charge is not an oxidation state: in a salt it's usually smaller, and in an alloy it also counts how the atoms share the space.", "Our own script averages the atoms' charges, and gives any maximum of the density on a bond between two like atoms of a non-metal or metalloid to those atoms.", "The values leave out spin–orbit coupling.", "The remaining notes are on the crystal's structure and ground state.", "A partly filled 5f shell has several states in r²SCAN, and a calculation can end in one that is up to 0.1 eV per atom above the lowest, with another gap and another ranking of the magnetic orders.", "r²SCAN puts the filled 5f levels of plutonium too high and the empty ones too low, so the real gap may be much wider than r²SCAN's.", "With spin–orbit coupling a gap in r²SCAN+rVV10 is usually too narrow, so it needn't be nearer the real one than the gap without.", "r²SCAN+rVV10 can choose the wrong magnetic order, or give one to a crystal that really has none."], "caution": "The crystal's structure or ground state is in some doubt; see the notes after the results.", "values": {"mean_charges_e": {"Rb": 0.8, "Y": 2.03, "Pu": 1.83, "S": -1.35}, "mean_basin_volumes_Å3": {"Rb": 27.6, "Y": 14.8, "Pu": 20.8, "S": 32.7}}, "structure": {"cell": {"a": 7.144, "b": 12.376, "c": 7.944, "beta": 107.38}, "sites": [["Rb", "2a", 0, 0, 0], ["Rb", "4g", 0, 0.3327, 0], ["Y", "2d", 0, 0.5, 0.5], ["Pu", "4h", 0, 0.1666, 0.5], ["S", "4i", 0.2369, 0, 0.695], ["S", "8j", 0.2292, 0.3359, 0.6948]], "relaxed_in": "r²SCAN+rVV10", "starting_structure": "a calculated one from the Alexandria database"}, "ground_state": {"method": "r²SCAN+rVV10", "program": "our DFT code", "energy_above_hull_meV_per_atom": 0, "magnetic_order": "antiferromagnetic"}, "notes_on_the_results": {"notes": ["The remaining notes are on the crystal's structure and ground state.", "The ground state's moments on plutonium are the spins alone, without the orbital moments that spin–orbit coupling brings. The real moments on plutonium, and their order, may be quite different, or they may vanish.", "In its magnetic order, a distortion shifts atoms by up to 0.02 Å, which is averaged out in the structure that is given.", "The ground state's band edges weren't searched for again with spin–orbit coupling, so its gap with that may be too wide."]}, "run_times": {"this_property": ["Our DFT code, r²SCAN+rVV10 single point with Bader charges, with its SCF unconverged (48 atoms, 48 k-points, spin-polarised): 21 min on 16 vCPUs (Intel Xeon).", "Our DFT code, r²SCAN+rVV10 single point with Bader charges (48 atoms, 48 k-points, spin-polarised): 15 min on 32 vCPUs (Intel Xeon).", "Together these used 14 vCPU-hours."]}}